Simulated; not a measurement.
{"material": "Pmc2₁ ScAlN₂(010) on Fm-3m Rh(100)", "what": "A dielectric film's permittivity, and the inverse capacitance of its ideal interface, calculated in r²SCAN+rVV10", "check_against_measurements": "The interface capacitance from this method failed its check against measurements, so it is only an ideal, abrupt interface's and shouldn't be taken for a real device's. On six measured capacitors it did worse than guessing, being about 60 m²/F too low for two of amorphous Al₂O₃, for which sapphire stood in, and from 7 too low to 9 too high for the others. The permittivities were far better than guessing, but also missed the bars that were set beforehand: the static one through a few crystals with soft modes, and the electronic one narrowly.", "cell": {"method": "Both lattices are from r²SCAN+rVV10 in VASP, and the electrode is strained to fit the film. This is the pair's smallest fit, whose faces needn't be those that would grow. The learned potential PET-MAD, with D3's dispersion, relaxed 32 placings and chose the endings and how the two lie. r²SCAN+rVV10 in our DFT code then relaxed the stack to 0.01 eV/Å, within any symmetry that it nearly had, and with the electrode's last 3 Å held where that potential left it. The DFT runs have no spin. It wasn't searched for unstable modes, and nothing tests whether the two would react.", "film": {"bulk_lattice_lengths_A": [3.322, 5.916, 4.934], "atoms": 128, "thickness_between_outer_atoms_A": 21.7, "plane_at_the_interface_before_relaxing": "4 N and 4 Sc"}, "electrode": {"bulk_lattice_lengths_A": [3.795, 3.795, 3.795], "atoms": 54, "thickness_between_outer_atoms_A": 9.4, "plane_at_the_interface_before_relaxing": "9 Rh", "strain_in_the_plane": "+3.8% and −2.5%"}, "shortest_distance_across": "2.10 Å, from the electrode's Rh to the film's N"}, "warnings": ["The film is one ordered cell that stands in for an alloy, and its face is named on that cell's axes."], "definitions": "The permittivity is along the film's normal. For a film of thickness t, 1/C per area is t/(ε ε₀) plus this one interface's inverse capacitance, and a capacitor's other interface adds its own. t counts from where the film would begin if all its atoms had the density of its middle, and each Å by which that plane is moved into the film adds 11.29/ε m²/F. A negative value only means that the film acts thinner than t. The added oxide thickness is the same quantity in Å of SiO₂. The electrode's imperfect screening is included. A small part of that, the Fermi level's rise within its bands, was worked out from its levels outside the program. Here t counts from 0.95 Å above the electrode's highest atom. Our DFT code's own output counts t from the input's dielectric_boundary, midway between the two sides, and lacks that small part, so it prints another value.", "with_relaxed_ions": {"method": "r²SCAN+rVV10, on 4×4 k-points with 0.15 eV of Gaussian smearing. A charged sheet over the film draws in 3×10¹² electrons per cm², and the values come from a straight line through the potential's change in the film. The ions relax in its field, at 0 K, with the film free along its normal and in shear but clamped in its plane. Constant forces cancel those that the first relaxation left.", "program": "Our DFT code (PAW, 500 eV)", "known_error": "The permittivity was a median of 4% from measurements at room temperature, on 39 crystals, but four of the five measured above 30 came out 18 to 110% too high. The inverse capacitance failed its check, and in trials on about 40 stacks a thicker film, a tighter relaxation or an electrode's finer k-mesh moved it by up to 0.8 m²/F, but for one that then fell into another structure.", "warnings": ["Some of these results are doubtful; see the notes after them."], "errors_from_the_lines_bend_and_any_leak_alone": {"permittivity": 0.2, "inverse_capacitance_m2_per_F": 0.2}, "static_permittivity": 9.85, "inverse_interface_capacitance_m2_per_F": -0.7, "added_oxide_thickness_A": -0.2, "notes_on_the_results": {"warnings": ["The gate stack's results may be inaccurate because the permittivity varies by 1.7% near the middle of the film. Use a thicker film of one material."]}}, "with_frozen_ions": {"method": "r²SCAN+rVV10, on 4×4 k-points with 0.15 eV of Gaussian smearing. A charged sheet over the film draws in 3×10¹² electrons per cm², and the values come from a straight line through the potential's change in the film. The ions are frozen.", "program": "Our DFT code (PAW, 500 eV)", "known_error": "The permittivity was 5% too high on average, against 36 measured crystals. This inverse capacitance wasn't compared with measurements. A k-mesh twice as fine moved it by up to 0.3 m²/F on ten electrodes. VASP repeated it within 0.5 on five of the six stacks that had a value in both codes.", "errors_from_the_lines_bend_and_any_leak_alone": {"permittivity": 0.05, "inverse_capacitance_m2_per_F": 0.2}, "electronic_permittivity": 5.24, "inverse_interface_capacitance_m2_per_F": -1.4, "added_oxide_thickness_A": -0.5}, "bulk_crystal": {"method": "The dielectric response of the film's bulk crystal in r²SCAN+rVV10, along the film's normal, at 0 K and in a fixed cell", "program": "our DFT code", "known_error": "Against measurements, the electronic value was 5% too high on average (41 crystals). The static one was a median of 5% off (43), but up to 60% too high where a mode is soft, and over three times too high in rutile.", "pressure_at_this_lattice_GPa": -0.7, "static_permittivity": 9.84, "electronic_permittivity": 5.24}, "structure": {"about": "As relaxed above. The first 128 atoms are the film's.", "cell_in_the_plane_A": [[6.643, 4.934], [-6.643, 4.934]], "symbols": "Sc N Al N N Al N Sc Sc N Al N N Al N Sc Sc N Al N N Al N Sc Sc N Al N N Al N Sc Sc N Al N N Al N Sc Sc N Al N N Al N Sc Sc N Al N N Al N Sc Sc N Al N N Al N Sc Sc N Al N N Al N Sc Sc N Al N N Al N Sc Sc N Al N N Al N Sc Sc N Al N N Al N Sc Sc N Al N N Al N Sc Sc N Al N N Al N Sc Sc N Al N N Al N Sc Sc N Al N N Al N Sc Rh Rh Rh Rh Rh Rh Rh Rh Rh Rh Rh Rh Rh Rh Rh Rh Rh Rh Rh Rh Rh Rh Rh Rh Rh Rh Rh Rh Rh Rh Rh Rh Rh Rh Rh Rh Rh Rh Rh Rh Rh Rh Rh Rh Rh Rh Rh Rh Rh Rh Rh Rh Rh Rh", "positions_A": "-3.33 4.91 38.89; 3.32 2.88 38.85; -1.67 7.37 38.02; -1.67 5.44 37.88; -1.67 7.91 36.20; 4.98 4.85 36.08; -3.33 5.26 35.17; 3.32 2.48 35.13; -3.32 4.95 33.05; 3.32 2.79 33.01; -1.66 7.32 32.08; -1.66 5.44 31.97; -1.66 7.91 30.31; 4.98 4.85 30.20; -3.32 5.26 29.27; 3.32 2.48 29.22; -3.32 4.95 27.15; 3.32 2.79 27.11; -1.66 7.32 26.18; -1.66 5.44 26.07; -1.66 7.91 24.41; 4.98 4.86 24.29; -3.33 5.25 23.36; 3.32 2.48 23.33; -3.34 4.96 21.23; 3.32 2.79 21.23; -1.66 7.35 20.29; -1.67 5.47 20.17; -1.66 7.93 18.52; 5.01 4.89 18.29; -3.35 5.14 17.51; -3.33 7.31 17.47; 0.00 9.85 38.89; 0.00 2.88 38.85; 1.66 2.43 38.02; -4.99 5.44 37.88; 1.66 2.97 36.20; 1.66 4.85 36.08; 0.00 0.32 35.17; 0.00 2.48 35.13; 0.00 0.01 33.05; 0.00 2.79 33.01; 1.66 2.39 32.08; -4.99 5.44 31.97; 1.66 2.97 30.31; 1.66 4.85 30.20; 0.00 0.32 29.27; 0.00 2.48 29.22; 0.00 0.01 27.15; 0.00 2.79 27.11; 1.66 2.39 26.18; -4.98 5.44 26.07; 1.66 2.98 24.41; 1.66 4.86 24.29; 0.00 0.32 23.36; 0.00 2.48 23.33; 0.00 0.02 21.24; 0.00 2.79 21.23; 1.66 2.39 20.30; -5.00 5.45 20.11; 1.71 3.02 18.56; 1.76 4.89 18.38; 0.02 0.34 17.24; 0.02 2.79 17.45; 0.00 4.91 38.89; 0.00 7.81 38.85; 1.66 7.37 38.02; 1.66 5.44 37.88; 1.66 7.91 36.20; -4.99 4.85 36.08; 0.00 5.26 35.17; 0.00 7.42 35.13; 0.00 4.95 33.05; 0.00 7.73 33.01; 1.66 7.32 32.08; 1.66 5.44 31.97; 1.66 7.91 30.31; -4.99 4.85 30.20; 0.00 5.26 29.27; 0.00 7.41 29.22; 0.00 4.95 27.15; 0.00 7.72 27.11; 1.66 7.32 26.18; 1.66 5.44 26.07; 1.66 7.91 24.41; -4.98 4.85 24.29; 0.00 5.26 23.36; 0.00 7.41 23.33; 0.00 4.95 21.25; 0.00 7.73 21.23; 1.66 7.32 20.31; 1.68 5.45 20.17; 1.59 7.89 18.55; -5.06 4.82 18.33; 0.02 5.15 17.53; -0.03 7.30 17.44; 3.32 4.91 38.89; -3.33 2.88 38.85; -1.67 2.43 38.02; 4.98 5.44 37.88; -1.67 2.97 36.20; -1.67 4.85 36.08; 3.32 5.26 35.17; -3.33 2.48 35.13; 3.32 4.95 33.05; -3.32 2.79 33.01; -1.66 2.39 32.08; 4.98 5.44 31.97; -1.66 2.97 30.31; -1.66 4.85 30.20; 3.32 5.26 29.27; -3.32 2.48 29.22; 3.32 4.95 27.15; -3.32 2.79 27.11; -1.66 2.39 26.18; 4.98 5.44 26.07; -1.66 2.98 24.41; -1.66 4.85 24.29; 3.32 5.26 23.36; -3.32 2.48 23.33; 3.34 4.94 21.24; -3.32 2.79 21.22; -1.66 2.37 20.31; 5.00 5.42 20.12; -1.65 2.98 18.58; -1.68 4.84 18.42; 3.37 5.40 17.47; -3.33 2.64 17.45; -3.98 6.55 6.00; -2.14 6.82 7.80; -3.98 6.54 9.68; -2.14 6.83 11.58; -4.03 6.55 13.47; -2.10 6.85 15.16; -5.46 4.36 6.00; -3.61 4.63 7.80; -5.45 4.36 9.68; -3.62 4.64 11.59; -5.44 4.35 13.47; -3.55 4.68 15.44; -0.29 7.10 6.00; 1.55 7.37 7.80; -0.29 7.09 9.68; 1.55 7.38 11.57; -0.28 7.12 13.43; 1.57 7.38 15.19; 0.45 3.26 6.00; 2.29 3.53 7.80; 0.45 3.27 9.68; 2.29 3.53 11.58; 0.44 3.24 13.45; 2.30 3.50 15.20; -1.03 1.07 6.00; 0.82 1.34 7.80; -1.03 1.07 9.68; 0.81 1.34 11.57; -1.06 1.07 13.47; 0.80 1.32 15.38; 4.14 3.81 6.00; -0.66 9.02 7.80; 4.14 3.81 9.68; -0.66 9.02 11.57; 4.18 3.82 13.47; -0.63 9.03 15.42; -1.77 4.91 6.00; 0.08 5.18 7.80; -1.77 4.90 9.69; 0.08 5.17 11.58; -1.75 4.90 13.46; 0.07 5.15 15.42; -3.24 2.71 6.00; -1.40 2.99 7.80; -3.24 2.71 9.67; -1.40 2.98 11.57; -3.25 2.72 13.43; -1.44 2.97 15.18; 1.93 5.45 6.00; 3.77 5.73 7.80; 1.93 5.45 9.69; 3.77 5.72 11.58; 1.90 5.46 13.47; 3.70 5.68 15.42"}, "run_times": ["structure search with the learned potential PET-MAD and D3 (182 atoms): 681 s on 16 vCPUs (AMD EPYC).", "r²SCAN+rVV10 relaxation of the stack in our DFT code (182 atoms): 571 s on 32 vCPUs (AMD EPYC).", "r²SCAN+rVV10 gating of the stack with frozen ions in our DFT code (182 atoms): 1,121 s on 32 vCPUs (AMD EPYC).", "r²SCAN+rVV10 gating of the stack with relaxed ions in our DFT code (182 atoms): 3,002 s on 60 vCPUs (Intel Xeon).", "r²SCAN+rVV10 dielectric response of the bulk crystal in our DFT code (8 atoms): 21 s on 16 vCPUs (AMD EPYC)."]}